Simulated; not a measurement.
{"formula": "Ba3InS4Cl", "space_group": "I4/mcm", "property": "relaxed structure and ground state", "method": {"name": "optB88-vdW", "program": "VASP 6.6.1", "in_general": "The crystal is relaxed with density functional theory in VASP, a plane-wave PAW code, using optB88-vdW, a nonlocal van der Waals functional, with spin. DFT starts from a learned potential's guess (PET-MAD or PET-OMat) where that lies near the starting structure, and from the starting structure too where the guess goes far. A few collinear magnetic orders are tried wherever a moment survives, and the relaxation keeps the starting symmetry unless such an order lowers it. All this is at 0 K, for perfectly ordered crystals, without zero-point energy, spin–orbit coupling or a Hubbard U. VASP gives the energies, forces and stresses, and our own optimiser moves the atoms and the cell, with the stress corrected for the finite cutoff."}, "values": {"volume_Å3_per_atom": 28.14, "density_g_per_cm3": 4.53, "formation_energy_eV_per_atom": -1.993, "band_gap_eV": 2.77, "least_direct_gap_eV": 2.89, "magnetic_order": "none"}, "structure": {"cell": {"a": 8.36, "c": 14.495}, "sites": [["Ba", "4a", 0, 0, 0.25], ["Ba", "8h", 0.1532, 0.6532, 0], ["In", "4b", 0, 0.5, 0.25], ["S", "16l", 0.1605, 0.6605, 0.3579], ["Cl", "4c", 0, 0, 0]], "relaxed_in": "optB88-vdW", "starting_structure": "a measured one from the Crystallography Open Database", "before_relaxation": {"space_group": "I4/mcm", "cell": {"a": 8.361, "c": 14.381}, "sites": [["Ba", "4a", 0, 0, 0.25], ["Ba", "8h", 0.1543, 0.6543, 0], ["In", "4b", 0, 0.5, 0.25], ["S", "16l", 0.1579, 0.6579, 0.3578], ["Cl", "4c", 0, 0, 0]]}}, "measured": ["Measured at an unlisted temperature: a = 8.361 Å and c = 14.381 Å (Pan et al., Journal of Solid State Chemistry, 2014; COD 1562238). The relaxed volume is 0.8% larger. In the measured cell, the relaxed fractional coordinates put every atom within 0.04 Å of its measured place."], "notes_on_the_results": {"notes": ["Relaxed Ba₃InS₄Cl: space group I4/mcm, 18 atoms in the primitive cell, 28.14 Å³ per atom, 4.53 g/cm³", "Neighbours: Ba1 has 8 S at 3.51 Å and 2 Cl at 3.62 Å. Ba2 has 6 S (2 at 3.02 and 4 at 3.34 Å) and 2 Cl at 3.17 Å. In has 4 S at 2.46 Å [InS₄ tetrahedron, angles 101 to 114°]. S has 1 In at 2.46 Å and 5 Ba (1 at 3.02, 2 at 3.34 and 2 at 3.51 Å). Cl has 6 Ba (4 at 3.17 and 2 at 3.62 Å). The shortest Ba–Ba distance is 3.62 Å.", "Formation energy: −1.993 eV per atom, from bcc Ba (space group Im-3m), tetragonal In (space group I4/mmm), orthorhombic S₈ (space group Fddd) and Cl₂ molecules.", "Magnetism: no moments survive from a start with parallel spins.", "Band gap (optB88-vdW): 2.77 eV, indirect, from Γ to the zone-boundary point k = (0, 0, 1). The least direct gap is 2.89 eV, at the zone-boundary point k = (0, 0, 1). Here k is in the reciprocal axes of the conventional cell."]}, "run_times": {"this_calculation": ["VASP, optB88-vdW single point, 2 runs (18 atoms): 71 s (36 k-points) and 83 s (16 k-points, spin-polarised, light settings) on 32 vCPUs (Intel Xeon).", "The learned potential PET-OMat, finite-difference Hessian to precondition DFT's relaxation (18 atoms): 15 s on 4 vCPUs (AMD EPYC).", "VASP, optB88-vdW relaxation (18 atoms, 16 k-points, 4 steps): 2.9 min on 32 vCPUs (AMD EPYC).", "VASP, optB88-vdW single point with band energies (18 atoms, 16 k-points, bands at 56 k-points): 4.0 min on 32 vCPUs (AMD EPYC).", "Together these used 5.1 vCPU-hours."]}}